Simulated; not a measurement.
{"formula": "Hf(SeO3)2", "space_group": "P2_1/c", "property": "Seebeck coefficient against doping and temperature", "of": {"carriers": "holes"}, "method": {"name": "Boltzmann equation at a constant relaxation time, on HSE06's bands with spin–orbit coupling, as our own script fitted them to its levels and r²SCAN's", "program": "The DFT code and BoltzTraP2 26.3.1", "known_error": "In our only tests with gaps over 1 eV in r²SCAN, on three oxides and TiCoSb, whose gaps reach 2.2 eV, it fell short of all 14 measured coefficients, typically by a third."}, "notes": ["BoltzTraP2 interpolated the bands from 306 k-points that symmetry leaves distinct, and misses further points near the edges by about 1 meV.", "Each mass is that of one parabolic band with as many holes and the same conductivity or Seebeck coefficient.", "The values without an axis are for grains of all orientations side by side. In so low a symmetry the axes are the conductivity's principal ones, which are found anew at each doping and temperature.", "While one sign of carrier conducts, the coefficient depends on how the relaxation time changes with energy, and not on its length. The second set of values has scattering in proportion to the density of states, which in doped crystals missed measurements by more, nearly always falling short, and sometimes had the wrong sign.", "Doping only moves the Fermi level in the static crystal's bands, which is crude at 10²¹ per cm³. Phonon drag and polarons are left out, and whether the crystal can be so doped or so heated isn't calculated.", "The remaining notes are on the crystal's structure and ground state.", "The gap in r²SCAN is typically 20 to 30% too narrow, by our tests."], "caution": "Some of these results are doubtful; see the notes after them.", "values": {"net_doping_per_cm3": [1e+18, 1e+19, 1e+20, 1e+21], "seebeck_coefficient_microvolt_per_K": {"300 K": [643, 446, 261, 129], "600 K": [777, 579, 383, 201], "900 K": [823, 625, 427, 232]}, "seebeck_coefficient_with_scattering_by_density_of_states_microvolt_per_K": {"300 K": [539, 342, 155, 35], "600 K": [672, 474, 280, 119], "900 K": [751, 552, 356, 177]}, "seebeck_coefficient_by_axis_microvolt_per_K": {"best conducting": {"300 K": [652, 455, 269, 132], "600 K": [780, 582, 386, 202], "900 K": [822, 624, 426, 230]}, "second": {"300 K": [620, 423, 238, 106], "600 K": [746, 548, 352, 173], "900 K": [802, 604, 406, 215]}, "third": {"300 K": [626, 430, 250, 166], "600 K": [818, 621, 426, 251], "900 K": [872, 674, 477, 282]}}, "conductivity_over_relaxation_time_1e18_per_ohm_m_s": {"300 K": [0.014, 0.14, 1.3, 11], "600 K": [0.01, 0.099, 0.98, 8.9], "900 K": [0.008, 0.08, 0.8, 7.5]}, "conductivity_over_relaxation_time_by_axis_1e18_per_ohm_m_s": {"best conducting": {"300 K": [0.03, 0.3, 2.9, 24], "600 K": [0.023, 0.23, 2.2, 21], "900 K": [0.018, 0.18, 1.8, 17]}, "second": {"300 K": [0.0092, 0.091, 0.85, 5.7], "600 K": [0.0052, 0.052, 0.5, 4.2], "900 K": [0.0037, 0.037, 0.36, 3.3]}, "third": {"300 K": [0.0025, 0.025, 0.23, 1.6], "600 K": [0.002, 0.02, 0.2, 1.9], "900 K": [0.002, 0.02, 0.2, 2.0]}}, "fermi_level_below_the_valence_band_top_eV": {"300 K": [-0.12, -0.06, 0.0, 0.09], "600 K": [-0.33, -0.21, -0.09, 0.05], "900 K": [-0.55, -0.38, -0.2, -0.01]}, "conductivity_mass_in_electron_masses": {"300 K": [2.0, 2.0, 2.1, 2.7], "600 K": [2.8, 2.8, 2.9, 3.2], "900 K": [3.5, 3.5, 3.5, 3.7]}, "seebeck_mass_in_electron_masses": {"300 K": [3.2, 3.2, 3.5, 5.0], "600 K": [4.5, 4.5, 4.6, 4.9], "900 K": [4.3, 4.3, 4.3, 4.2]}, "highest_power_factor_over_relaxation_time_1e10_W_per_m_K2_s": {"300 K": 18, "600 K": 36, "900 K": 41}, "doping_at_that_power_factor_per_cm3": {"300 K": 1e+21, "600 K": 1e+21, "900 K": 1e+21}, "seebeck_coefficient_at_that_power_factor_microvolt_per_K": {"300 K": 129, "600 K": 201, "900 K": 232}, "gap_of_these_bands_eV": 5.67}, "structure": {"cell": {"a": 4.967, "b": 8.664, "c": 7.013, "beta": 110.53}, "sites": [["Hf", "2a", 0, 0, 0], ["Se", "4e", 0.351, 0.1337, 0.6651], ["O", "4e", 0.106, 0.0431, 0.7436], ["O", "4e", 0.241, 0.1802, 0.16], ["O", "4e", 0.3576, 0.6428, 0.6167]], "relaxed_in": "r²SCAN", "starting_structure": "a guess, made by putting other elements into another crystal's structure, and relaxing or resizing it with learned potentials"}, "ground_state": {"method": "r²SCAN", "program": "dft", "energy_above_hull_meV_per_atom": 0, "magnetic_order": "none"}, "notes_on_the_results": {"notes": ["The bands are r²SCAN's, corrected by a fit to HSE06's own levels at 37 k-points. Near the edges the fit misses a point that is left out of it by about 6 meV, on average.", "The bands have a gap of 5.67 eV, against a gap of 4.64 eV in r²SCAN with spin–orbit coupling.", "Within 0.3 eV of their top, the valence bands have maxima at Γ (one valley), at a point near k = (0.08, 0.5, 0.23) (2 valleys, 0.15 eV lower), at the zone-boundary point k = (0, 0, 0.5) (one valley, 0.16 eV lower), at a point near k = (0.06, 0, 0.37) (2 valleys, 0.19 eV lower) and further off at other points. Here k is in the reciprocal axes of the conventional cell. Near the valence band's top the fit misses one of HSE06's own levels by 27 meV, so a valley there may be only the fit's, and the holes' masses and coefficients may be well off. Valleys with a barrier of under 15 meV between them count as one.", "The highest power factor is sought among the dopings of 10¹⁷ to 10²¹ per cm³ that give the coefficient the carriers' own sign, and leave the Fermi level within 0.5 eV of the gap. At 300, 600 and 900 K it is still rising at one of those limits."]}, "run_times": {"this_property": ["r²SCAN+SOC single point with band energies, 8 runs (18 atoms, 40 k-points): from 10 s (bands at 7 k-points) to 81 s (bands at 80 k-points) on 16 vCPUs, summing to 5.1 min.", "Gaussian-process model of a hybrid's correction to the bands, 3 runs: 1 to 3 s each on 4 vCPUs (AMD EPYC), summing to 6 s.", "HSE06+SOC single point with band energies, 3 runs (18 atoms, 12 k-points, light settings): from 1.8 min (bands at 9 k-points) to 2.4 min (bands at 12 k-points) on 32 vCPUs (Intel Xeon), summing to 6.1 min.", "BoltzTraP2, band interpolation and Boltzmann transport (18 atoms, 16 bands, 306 irreducible k-points): 6 s on 4 vCPUs (AMD EPYC).", "BoltzTraP2, band interpolation and search for valleys (18 atoms, 16 bands, 306 irreducible k-points): 3 s on 4 vCPUs (AMD EPYC).", "Together these used 4.6 vCPU-hours."]}}